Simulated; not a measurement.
{"series": "Al0.75Sc0.25N with n Ga on cation sites, in a cell of 48 formula units, as a film at +2% strain", "what_changes": "the number n", "about": "These values are gathered from the members' own records, and the series may have further members that aren't given here. A pair of members is compared in the methods that have both. The methods disagree on it if two put it in opposite orders, each by more than any stated margin, and it's otherwise too close to tell if one is within that margin. Signs are counted likewise. A percentage is null where the mean size is within the margin. Agreement between methods doesn't show that they're right.", "quantities": [{"quantity": "the wurtzite phase's gap, in eV", "methods_and_checks": ["DFT, from structures that the learned potential PET-MAD proposed. Each semilocal functional has its own relaxations, and any other method is a single point on those of r²SCAN+rVV10. A film is a bulk cell, strained from its own composition's stress-free wurtzite phase. The gap counts a defect's level. The nearest checks against measurements follow. The HSE06 gap, against AlScN, AlBN, AlYN and ZnMgO films: 12% off on 13 values (mark 10%); the changes are 39% off; 7 of 8 go the right way. This missed our marks."], "members": [{"member": "n = 0 (Al36Sc12N48)", "r²SCAN+rVV10": 3.48, "r²SCAN": 3.53, "PBEsol": 2.97, "LDA": 2.91, "HSE06": 4.36}, {"member": "n = 4 (Al32Sc12Ga4N48)", "r²SCAN+rVV10": 3.52, "r²SCAN": 3.56, "PBEsol": 3.03, "LDA": 2.97, "HSE06": 4.4}, {"member": "n = 8 (Al28Sc12Ga8N48)", "r²SCAN+rVV10": 3.53, "r²SCAN": 3.57, "PBEsol": 3.05, "LDA": 3.0, "HSE06": 4.4}], "agreement": {"margin": 0.03, "all methods": {"on_each_member's_sign": {"agree": 3, "disagree": 0}, "on_each_pair's_order": {"agree": 1, "disagree": 0, "too_close_to_tell": 2}}, "r²SCAN against r²SCAN+rVV10": {"on_each_member's_sign": {"agree": 3, "disagree": 0}, "on_each_pair's_order": {"agree": 1, "disagree": 0, "too_close_to_tell": 2}, "mean_difference": 0.0433, "mean_absolute_difference_as_percent_of_the_mean_size": 1.2, "mean_absolute_difference_in_changes_between_members_as_percent_of_their_mean_size": 20.0}, "PBEsol against r²SCAN+rVV10": {"on_each_member's_sign": {"agree": 3, "disagree": 0}, "on_each_pair's_order": {"agree": 2, "disagree": 0, "too_close_to_tell": 1}, "mean_difference": -0.493, "mean_absolute_difference_as_percent_of_the_mean_size": 14.1, "mean_absolute_difference_in_changes_between_members_as_percent_of_their_mean_size": 60.0}, "LDA against r²SCAN+rVV10": {"on_each_member's_sign": {"agree": 3, "disagree": 0}, "on_each_pair's_order": {"agree": 2, "disagree": 0, "too_close_to_tell": 1}, "mean_difference": -0.55, "mean_absolute_difference_as_percent_of_the_mean_size": 15.7, "mean_absolute_difference_in_changes_between_members_as_percent_of_their_mean_size": 80.0}, "HSE06 against r²SCAN+rVV10": {"on_each_member's_sign": {"agree": 3, "disagree": 0}, "on_each_pair's_order": {"agree": 2, "disagree": 0, "too_close_to_tell": 1}, "mean_difference": 0.877, "mean_absolute_difference_as_percent_of_the_mean_size": 25.0, "mean_absolute_difference_in_changes_between_members_as_percent_of_their_mean_size": 20.0}}}, {"quantity": "the barrier to uniform reversal by the layered hexagonal structure, in meV per formula unit", "methods_and_checks": ["DFT, from structures that the learned potential PET-MAD proposed. Each semilocal functional has its own relaxations, and any other method is a single point on those of r²SCAN+rVV10. A film is a bulk cell, strained from its own composition's stress-free wurtzite phase. A barrier is its top over the starting state, so it leaves out the larger climb from any lower structure on the way. Barriers have no measured values. The nearest checks against measurements follow, for r²SCAN+rVV10. The steepest slope of a uniform reversal's energy against its polarisation, in stress-free cells, against alloy films' coercive fields: 4.0 times as large on 9 values (mark 50%). This missed our marks. In clamped AlScN it's 6 times. Films switch by nuclei and moving walls. That slope's relative changes, against those of coercive fields: the changes are 39% off; 12 of 14 go the right way. This met our marks."], "members": [{"member": "n = 0 (Al36Sc12N48)", "r²SCAN+rVV10": 155.3, "r²SCAN": 165.6, "PBEsol": 118.8, "LDA": 111.6, "HSE06": 154.7}, {"member": "n = 4 (Al32Sc12Ga4N48)", "r²SCAN+rVV10": 180.6, "r²SCAN": 190.5, "PBEsol": 145.4, "LDA": 140.7, "HSE06": 181.6}, {"member": "n = 8 (Al28Sc12Ga8N48)", "r²SCAN+rVV10": 206.4, "r²SCAN": 215.9, "PBEsol": 172.3, "LDA": 169.7, "HSE06": 208.5}], "agreement": {"margin": 2.0, "all methods": {"on_each_member's_sign": {"agree": 3, "disagree": 0}, "on_each_pair's_order": {"agree": 3, "disagree": 0}}, "r²SCAN against r²SCAN+rVV10": {"on_each_member's_sign": {"agree": 3, "disagree": 0}, "on_each_pair's_order": {"agree": 3, "disagree": 0}, "mean_difference": 9.9, "mean_absolute_difference_as_percent_of_the_mean_size": 5.5, "mean_absolute_difference_in_changes_between_members_as_percent_of_their_mean_size": 1.6}, "PBEsol against r²SCAN+rVV10": {"on_each_member's_sign": {"agree": 3, "disagree": 0}, "on_each_pair's_order": {"agree": 3, "disagree": 0}, "mean_difference": -35.3, "mean_absolute_difference_as_percent_of_the_mean_size": 19.5, "mean_absolute_difference_in_changes_between_members_as_percent_of_their_mean_size": 4.7}, "LDA against r²SCAN+rVV10": {"on_each_member's_sign": {"agree": 3, "disagree": 0}, "on_each_pair's_order": {"agree": 3, "disagree": 0}, "mean_difference": -40.1, "mean_absolute_difference_as_percent_of_the_mean_size": 22.2, "mean_absolute_difference_in_changes_between_members_as_percent_of_their_mean_size": 13.7}, "HSE06 against r²SCAN+rVV10": {"on_each_member's_sign": {"agree": 3, "disagree": 0}, "on_each_pair's_order": {"agree": 3, "disagree": 0}, "mean_difference": 0.833, "mean_absolute_difference_as_percent_of_the_mean_size": 0.7, "mean_absolute_difference_in_changes_between_members_as_percent_of_their_mean_size": 5.3}}}, {"quantity": "the barrier on the lowest free path found, in meV per formula unit", "methods_and_checks": ["DFT, from structures that the learned potential PET-MAD proposed. Each semilocal functional has its own relaxations, and any other method is a single point on those of r²SCAN+rVV10. A film is a bulk cell, strained from its own composition's stress-free wurtzite phase. A barrier is its top over the starting state, so it leaves out the larger climb from any lower structure on the way. On a free path the rows of atoms needn't reverse in step, so its barrier depends on the cell's size. The main method is r²SCAN+rVV10. The other methods have only the saddle that is highest in the main one. Barriers have no measured values. The nearest checks against measurements follow, for r²SCAN+rVV10. The steepest slope of a uniform reversal's energy against its polarisation, in stress-free cells, against alloy films' coercive fields: 4.0 times as large on 9 values (mark 50%). This missed our marks. In clamped AlScN it's 6 times. Films switch by nuclei and moving walls. That slope's relative changes, against those of coercive fields: the changes are 39% off; 12 of 14 go the right way. This met our marks."], "members": [{"member": "n = 0 (Al36Sc12N48)", "r²SCAN+rVV10": 64.4, "r²SCAN": 63.3, "PBEsol": 60.0, "LDA": 61.0, "HSE06": 62.5}, {"member": "n = 4 (Al32Sc12Ga4N48)", "r²SCAN+rVV10": 61.2, "r²SCAN": 59.7, "PBEsol": 57.6, "LDA": 58.8, "HSE06": 59.1}, {"member": "n = 8 (Al28Sc12Ga8N48)", "r²SCAN+rVV10": 64.2, "r²SCAN": 62.4, "PBEsol": 60.5, "LDA": 62.5, "HSE06": 61.7}], "agreement": {"margin": 2.0, "all methods": {"on_each_member's_sign": {"agree": 3, "disagree": 0}, "on_each_pair's_order": {"agree": 2, "disagree": 0, "too_close_to_tell": 1}}, "r²SCAN against r²SCAN+rVV10": {"on_each_member's_sign": {"agree": 3, "disagree": 0}, "on_each_pair's_order": {"agree": 2, "disagree": 0, "too_close_to_tell": 1}, "mean_difference": -1.47, "mean_absolute_difference_as_percent_of_the_mean_size": 2.3, "mean_absolute_difference_in_changes_between_members_as_percent_of_their_mean_size": 21.9}, "PBEsol against r²SCAN+rVV10": {"on_each_member's_sign": {"agree": 3, "disagree": 0}, "on_each_pair's_order": {"agree": 2, "disagree": 0, "too_close_to_tell": 1}, "mean_difference": -3.9, "mean_absolute_difference_as_percent_of_the_mean_size": 6.2, "mean_absolute_difference_in_changes_between_members_as_percent_of_their_mean_size": 25.0}, "LDA against r²SCAN+rVV10": {"on_each_member's_sign": {"agree": 3, "disagree": 0}, "on_each_pair's_order": {"agree": 2, "disagree": 0, "too_close_to_tell": 1}, "mean_difference": -2.5, "mean_absolute_difference_as_percent_of_the_mean_size": 4.0, "mean_absolute_difference_in_changes_between_members_as_percent_of_their_mean_size": 53.1}, "HSE06 against r²SCAN+rVV10": {"on_each_member's_sign": {"agree": 3, "disagree": 0}, "on_each_pair's_order": {"agree": 2, "disagree": 0, "too_close_to_tell": 1}, "mean_difference": -2.17, "mean_absolute_difference_as_percent_of_the_mean_size": 3.4, "mean_absolute_difference_in_changes_between_members_as_percent_of_their_mean_size": 18.7}}}, {"quantity": "the polarisation that reverses by the layered hexagonal structure, in μC/cm²", "methods_and_checks": ["DFT, from structures that the learned potential PET-MAD proposed. Each semilocal functional has its own relaxations, and any other method is a single point on those of r²SCAN+rVV10. A film is a bulk cell, strained from its own composition's stress-free wurtzite phase. The nearest checks against measurements follow, for r²SCAN+rVV10. The polarisation, against the remanent one of AlScN, AlBN, AlYN, AlGdN, GaScN and ZnMgO films: 7% off on 15 values (mark 10%); the changes are 37% off; 6 of 6 go the right way. This met our marks."], "members": [{"member": "n = 0 (Al36Sc12N48)", "r²SCAN+rVV10": 103.9, "r²SCAN": 104.8, "PBEsol": 101.3, "LDA": 101.5}, {"member": "n = 4 (Al32Sc12Ga4N48)", "r²SCAN+rVV10": 105.7, "r²SCAN": 106.5, "PBEsol": 103.8, "LDA": 104.3}, {"member": "n = 8 (Al28Sc12Ga8N48)", "r²SCAN+rVV10": 107.3, "r²SCAN": 107.9, "PBEsol": 105.9, "LDA": 106.6}], "agreement": {"margin": 0.3, "all methods": {"on_each_member's_sign": {"agree": 3, "disagree": 0}, "on_each_pair's_order": {"agree": 3, "disagree": 0}}, "r²SCAN against r²SCAN+rVV10": {"on_each_member's_sign": {"agree": 3, "disagree": 0}, "on_each_pair's_order": {"agree": 3, "disagree": 0}, "mean_difference": 0.767, "mean_absolute_difference_as_percent_of_the_mean_size": 0.7, "mean_absolute_difference_in_changes_between_members_as_percent_of_their_mean_size": 8.8}, "PBEsol against r²SCAN+rVV10": {"on_each_member's_sign": {"agree": 3, "disagree": 0}, "on_each_pair's_order": {"agree": 3, "disagree": 0}, "mean_difference": -1.97, "mean_absolute_difference_as_percent_of_the_mean_size": 1.9, "mean_absolute_difference_in_changes_between_members_as_percent_of_their_mean_size": 35.3}, "LDA against r²SCAN+rVV10": {"on_each_member's_sign": {"agree": 3, "disagree": 0}, "on_each_pair's_order": {"agree": 3, "disagree": 0}, "mean_difference": -1.5, "mean_absolute_difference_as_percent_of_the_mean_size": 1.4, "mean_absolute_difference_in_changes_between_members_as_percent_of_their_mean_size": 50.0}}}]}